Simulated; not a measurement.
{"title": "HCl breaking the Si–Si back bond of (*Ge)(*GeCl)(*Si)SiCl, on Si₀.₅Ge₀.₅(100)-(2×1), with one Cl on each dimer atom", "sort": "cleavage of a back bond", "process": "chemical etching, by neutral molecules or atoms in a vacuum, with no ions, light or solvent", "equation": "(*Ge)(*GeCl)(*Si)SiCl + HCl(g) → (*Ge)(*GeCl)SiCl₂ + *SiH", "notation": "A star marks an atom that is bound to the rest of the solid, a dot a dangling bond, and (g) one molecule or atom in the gas.", "surface": "Si₀.₅Ge₀.₅(100)-(2×1), with one Cl on each dimer atom.", "molecules": ["HCl, hydrogen chloride"], "series": [{"series": "A molecule breaks one of a surface atom's bonds (the proton's relay: none; the surface: Si₀.₅Ge₀.₅(100)-(2×1), with one Cl on each dimer atom; the site: 1; the bond: to *Si (a back bond); the atom's end groups: Cl; the atom's bonds to the solid: 3)", "what_changes": "the etchant", "here": "HCl"}, {"series": "A molecule breaks one of a surface atom's bonds (the etchant: HCl; the proton's relay: none; the surface: Si₀.₅Ge₀.₅(100)-(2×1), with one Cl on each dimer atom; the site: 1; the atom's end groups: Cl; the atom's bonds to the solid: 3; the kind of bond: one to the solid)", "what_changes": "the bond", "here": "to *Si (a back bond)"}, {"series": "A molecule breaks one of a surface atom's bonds (the etchant: HCl; the proton's relay: none; the atom's end groups: Cl; the atom's bonds to the solid: 3; the kind of bond: one to the solid)", "what_changes": "the surface and its site, and where an atom has unlike bonds the one that breaks", "here": "Si₀.₅Ge₀.₅(100)-(2×1), with one Cl on each dimer atom; site 1; (*Ge)(*GeCl)(*Si)SiCl; bond to *Si (a back bond)"}, {"series": "A molecule breaks one of a surface atom's bonds (the etchant: HCl; the proton's relay: none; the surface: Si₀.₅Ge₀.₅(100)-(2×1), with one Cl on each dimer atom; the site: 1; the atom's end groups at first: Cl; the kind of bond: one to the solid; the earlier steps' gas: HCl)", "what_changes": "the number of earlier steps on that atom, and where an atom has unlike bonds the one that breaks", "here": "0, (*Ge)(*GeCl)(*Si)SiCl, bond to *Si (a back bond)"}, {"series": "A molecule breaks one of a surface atom's bonds (the etchant: HCl; the proton's relay: none; the surface: Si₀.₅Ge₀.₅(100)-(2×1), with one Cl on each dimer atom; the site: 1; the atom's end groups at first: Cl; the kind of bond: one to the solid; the earlier steps' gas: Cl₂)", "what_changes": "the number of earlier steps on that atom, and where an atom has unlike bonds the one that breaks", "here": "0, (*Ge)(*GeCl)(*Si)SiCl, bond to *Si (a back bond)"}, {"series": "A molecule breaks one of a surface atom's bonds (the etchant: HX; the proton's relay: none; the surface: Si₀.₅Ge₀.₅(100)-(2×1), with one X on each dimer atom; the site: atom 49, (*Ge)(*GeX)(*Si)SiX; the bond: to *Si (a back bond); the atom's end groups: X; the atom's bonds to the solid: 3)", "what_changes": "the halogen X", "here": "Cl"}], "method": {"slab": "The slab was cut from the bulk crystal, with 7 atomic layers and an H-capped back. The lowest 2 layers and their H are held. For this record DFT relaxed all but the 32 held atoms of the slab's 80 (Ge₂₈Si₂₈H₁₆Cl₈), in a periodic cell of 11.07 by 11.07 Å at 90° (1.22 nm²) that is 27.5 Å high.", "dft": "Plane-wave PAW DFT, with a cutoff of 510 eV (around which the plane waves fade out), a 2×2 mesh of k-points shifted from Γ by 0.5 and 0.5 of a step, Gaussian smearing of 0.01 eV and a dipole correction. Each gas is one molecule in a box, at the same cutoff. Structures were converged on r²SCAN+rVV10's own forces, to 0.03 eV/Å unless a doubt says otherwise, by our optimiser, in which a learned potential only chooses the next point. Each energy is then a single point with a search for lower electronic states, magnetic ones included. The values in HSE06-D3(BJ), rev-vdW-DF2, RPBE and ωB97M-V are such single points on r²SCAN+rVV10's structures, and not those methods' own minima or saddles. RPBE has no dispersion term, so can put a state that dispersion binds, as it does a large adsorbed molecule, far too high.", "search": "Paths were searched with the potential PET-MAD (PET-MAD-S 1.6, learned from r²SCAN without spin), with D3(BJ) added. From 1 choice of reacting atoms it relaxed 96 poses with the bonds half made, tried to climb from 2 of them to saddles, and drove the bonds from 10 other starts, and found 5 paths, repeats included. 4 of the lowest paths were then tried in DFT. The record gives one that runs downhill from the gas if there is one, and otherwise the lowest, preferring those without side reactions. Each saddle has a negative curvature in DFT, and was followed down on both sides. A lower path, or another reaction altogether, may exist. Any barrier between the gas and the path's start wasn't searched for in DFT. Beside those counts, a second search from 22 new starts, with another learned potential, offered DFT two further paths. The lowest product was also sought by a second search, from new starts.", "zero_point_terms": "They are harmonic, from the vibrations of 10 atoms at and around the reacting bonds, with all the others held.", "warnings": "The optimiser's points go through the program's interface for dynamics, which can warn of a trajectory's energy whenever the search jumps to an unrelated structure. A real change of electronic state at a given structure shows against its single point, and is then listed as a doubt."}, "known_errors": ["Where 17 saddles from the same search were set against experiments, mostly for small molecules on silicon and metals, r²SCAN+rVV10's energy from the gas was off by 0.38 eV on average (70% of their mean size), and too low in 16. Against seven measured activation energies of eliminations from silanes, halodisilanes and germanes in the gas, r²SCAN+rVV10 with zero-point terms was off by 0.18 eV on average (8%), and missed our mark on the changes between like reactions (0.28 eV off, or about 100% of their mean size). On those molecules ωB97M-V (7%) and CCSD(T) (5%) met our marks. The highest step of one atom's removal didn't predict the measured activation energies of eight whole etches of Si and SiO₂, and missed our mark. Three of those, all by halogens or their atoms, had a stage for which no path to a stable product was found, and the other five were off by 0.8 eV on average (about 80%).", "In a random 44 steps with a whole barrier, a harder search from another seed moved that by a mean 0.04 eV (3%), and lowered no highest saddle by over 0.05 eV, but in two it found only a barrier 0.3 or 0.5 eV (5 or 48%) higher. Of eight with a partial or stray path, it lowered one by 1.05 eV (75% of those barriers' mean). Of 11 with no barrier, it gave a saddle in one. ", "Energies are electronic ones, extrapolated to no smearing, with no zero-point, thermal or entropy terms and no spin–orbit coupling. They hold for this slab and coverage, and the slab's size wasn't varied for this case."], "doubts": ["The alloy is one random arrangement, with each layer half Ge and every dimer Si–Ge, whereas Ge gathers at a real face."], "reacting_bonds": {"mechanism_searched": "The reacting Si atom gains Cl, and the Si atom from which it parts gains H.", "site_and_mechanism": "directly", "bonds_to_form": ["Si49–Cl81", "Si42–H82"], "bonds_to_break": ["Cl81–H82", "Si49–Si42"]}, "outcome": "One saddle was found on the path.", "values": [{"quantity": "barrier", "definition": "The energy of the saddle less that of the adsorbed complex. The path itself starts 0.28 eV above the latter, and no barrier between those two was calculated.", "eV": {"r²SCAN+rVV10": 1.63, "HSE06-D3(BJ)": 1.71, "rev-vdW-DF2": 1.53, "RPBE": 2.19, "ωB97M-V": 1.8}, "agreement": "The slab's 4 methods with dispersion span 0.27 eV, or 17% of r²SCAN+rVV10's value.", "zero_point_term_to_add_eV": {"r²SCAN+rVV10": -0.06}}, {"quantity": "saddle's energy from the gas", "definition": "The energy of the saddle less that of the reactants apart. It's negative where the saddle lies below the gas's level.", "eV": {"r²SCAN+rVV10": 1.46, "HSE06-D3(BJ)": 1.54, "rev-vdW-DF2": 1.39, "RPBE": 2.26, "ωB97M-V": 1.64}, "agreement": "The slab's 4 methods with dispersion agree on the sign, and span 0.25 eV, or 17% of r²SCAN+rVV10's value. RPBE, without dispersion, has the same sign as r²SCAN+rVV10.", "zero_point_term_to_add_eV": {"r²SCAN+rVV10": -0.03}}, {"quantity": "reverse barrier", "definition": "The energy of the saddle less that of the path's end.", "eV": {"r²SCAN+rVV10": 1.56, "HSE06-D3(BJ)": 1.56, "rev-vdW-DF2": 1.45, "RPBE": 1.57, "ωB97M-V": 1.84}, "agreement": "The slab's 4 methods with dispersion span 0.39 eV, or 25% of r²SCAN+rVV10's value.", "zero_point_term_to_add_eV": {"r²SCAN+rVV10": -0.09}}, {"quantity": "largest rise", "definition": "Each method's own largest rise from one state to a later one, between the reactants and the products, among the states that it calculated. In r²SCAN+rVV10 it's from the adsorbed complex to the saddle.", "eV": {"r²SCAN+rVV10": 1.63, "HSE06-D3(BJ)": 1.71, "rev-vdW-DF2": 1.53, "RPBE": 2.26, "ωB97M-V": 1.8}, "agreement": "The slab's 4 methods with dispersion span 0.27 eV, or 17% of r²SCAN+rVV10's value.", "zero_point_term_to_add_eV": {"r²SCAN+rVV10": -0.06}}, {"quantity": "adsorption energy", "definition": "The energy of the adsorbed complex less that of the reactants apart. It's negative where the gas binds, before it reacts. Only places near the reacting sites were searched.", "eV": {"r²SCAN+rVV10": -0.17, "HSE06-D3(BJ)": -0.17, "rev-vdW-DF2": -0.14, "RPBE": 0.07, "ωB97M-V": -0.16}, "agreement": "The slab's 4 methods with dispersion agree on the sign, and span 0.03 eV, or 18% of r²SCAN+rVV10's value. RPBE, without dispersion, has the opposite sign to r²SCAN+rVV10.", "zero_point_term_to_add_eV": {"r²SCAN+rVV10": 0.03}}, {"quantity": "reaction energy", "definition": "The energy of the path's end less that of the reactants apart. It's negative where the step releases energy. The product is the minimum in which this path ends, and may not be the lowest.", "eV": {"r²SCAN+rVV10": -0.1, "HSE06-D3(BJ)": -0.02, "rev-vdW-DF2": -0.06, "RPBE": 0.69, "ωB97M-V": -0.2}, "agreement": "The slab's 4 methods with dispersion agree on the sign, and span 0.18 eV. RPBE, without dispersion, has the opposite sign to r²SCAN+rVV10.", "zero_point_term_to_add_eV": {"r²SCAN+rVV10": 0.06}}], "rate_constants": {"about": "log₁₀ of rates in s⁻¹ over one saddle at one site, by harmonic transition-state theory. Each takes its method's energies, and r²SCAN+rVV10's quantum vibrations of the atoms that the zero-point terms cover, with those under 50 cm⁻¹ raised to that. The spread is that of the methods with dispersion. It isn't the whole error, since tunnelling, other paths, anharmonic motion and the other atoms' entropy are left out. None is given where a barrier is too low for the theory, or from a molecule that the method binds by under 3kT. They haven't been checked against measurements, and aren't rates of growth or etching.", "tables": [{"of": "From the gas over the saddle. It's for a free site and an ideal gas at 1 Torr, and holds while adsorbed molecules mostly desorb again. None is given where they would mostly fill the site.", "rates": [{"celsius": 25, "log10_per_second": {"r²SCAN+rVV10": -21.4, "HSE06-D3(BJ)": -22.7, "rev-vdW-DF2": -20.2, "RPBE": -34.8, "ωB97M-V": -24.4}, "spread_in_decades": 4.2}, {"celsius": 250, "log10_per_second": {"r²SCAN+rVV10": -11.0, "HSE06-D3(BJ)": -11.7, "rev-vdW-DF2": -10.3, "RPBE": -18.6, "ωB97M-V": -12.7}, "spread_in_decades": 2.4}, {"celsius": 600, "log10_per_second": {"r²SCAN+rVV10": -5.3, "HSE06-D3(BJ)": -5.7, "rev-vdW-DF2": -4.9, "RPBE": -9.9, "ωB97M-V": -6.3}, "spread_in_decades": 1.4}]}, {"of": "From the adsorbed complex over the saddle. The molecule can desorb instead, so this doesn't rank gases by how readily they react.", "rates": [{"celsius": 25, "log10_per_second": {"r²SCAN+rVV10": -15.0, "HSE06-D3(BJ)": -16.3, "rev-vdW-DF2": -13.4, "RPBE": null, "ωB97M-V": -17.8}, "spread_in_decades": 4.4}, {"celsius": 250, "log10_per_second": {"r²SCAN+rVV10": -3.7, "HSE06-D3(BJ)": -4.5, "rev-vdW-DF2": null, "RPBE": null, "ωB97M-V": null}}]}, {"of": "Backwards from the path's end over the saddle.", "rates": [{"celsius": 25, "log10_per_second": {"r²SCAN+rVV10": -12.0, "HSE06-D3(BJ)": -11.8, "rev-vdW-DF2": -10.1, "RPBE": -12.0, "ωB97M-V": -16.6}, "spread_in_decades": 6.5}, {"celsius": 250, "log10_per_second": {"r²SCAN+rVV10": -1.1, "HSE06-D3(BJ)": -1.0, "rev-vdW-DF2": 0.0, "RPBE": -1.1, "ωB97M-V": -3.7}, "spread_in_decades": 3.7}, {"celsius": 600, "log10_per_second": {"r²SCAN+rVV10": 4.8, "HSE06-D3(BJ)": 4.8, "rev-vdW-DF2": 5.5, "RPBE": 4.8, "ωB97M-V": 3.2}, "spread_in_decades": 2.3}]}]}, "notes": ["A separate search over sites and conformers found no product of this equation alone that lies more than 0.05 eV below this path's."], "states": {"about": "All of these are r²SCAN+rVV10's, unless a key names another method. An atom's number is its place in the cell, and a bonded neighbour is any atom within about 1.3 times the sum of the covalent radii, which at a saddle can be a mere contact. Energies count from the surface before the step, with any arriving gas far away. An imaginary wavenumber is from DFT's curvature along a direction that the optimiser's model gave, so its size is a lower limit. Stiff vibrations are the harmonic ones above 1300 cm⁻¹, of the atoms around the reacting bonds alone. Bader's charges are left out where their basins were doubtful, and on a slab with covalent bonds between like atoms, where their signs can mislead. Löwdin's are on another scale, and are too positive by the electrons that their orbitals miss, as their mean shows. A slab's gap and edges are those of the whole thin slab at its k-points, surface states and underside included, so they aren't the material's own. Those points omit Γ, so they can overstate even the slab's gap, and serve only to compare states. Where a molecule has no bound empty level, its LUMO is a state of its box. The dipole is the whole cell's, and is positive where its positive end is on top.", "in_order": [{"state": "the surface before the step", "is": "a minimum", "lengths_Å": {"Si49–Si42": 2.36}, "bonded_neighbours_Å": {"Si42": "Si49 2.36, Si37 2.37, Si34 2.38, Ge50 2.41", "Si49": "Cl73 2.05, Si42 2.36, Ge41 2.39, Ge52 2.47"}, "loewdin_charges_e": {"Si42": 0.01, "Si49": 0.42, "mean of all atoms": 0.04}, "gap_eV": {"r²SCAN+rVV10": 1.48, "HSE06-D3(BJ)": 1.89}, "band_edges_from_the_vacuum_eV": {"r²SCAN+rVV10": {"highest_filled": -6.31, "lowest_empty": -4.83}, "HSE06-D3(BJ)": {"highest_filled": -6.61, "lowest_empty": -4.71}}, "dipole_e_Å": -0.9}, {"state": "the arriving gas", "is": "a molecule of HCl", "lengths_Å": {"Cl81–H82": 1.28}, "stiff_vibrations_per_cm": [2972], "bonded_neighbours_Å": {"Cl81": "H82 1.28", "H82": "Cl81 1.28"}, "loewdin_charges_e": {"Cl81": -0.19, "H82": 0.28, "mean of all atoms": 0.05}, "homo_lumo_gap_eV": {"r²SCAN+rVV10": 7.77, "HSE06-D3(BJ)": 8.29}}, {"state": "the adsorbed complex", "is": "a minimum off the path, the lowest that was found with the gas whole, which may lie at another site", "energy_eV": -0.17, "lengths_Å": {"Cl81–H82": 1.28, "H82–Cl74": 2.54, "H82–Cl73": 3.0}, "stiff_vibrations_per_cm": [2891], "bonded_neighbours_Å": {"Cl73": "Si49 2.05", "Cl74": "Ge50 2.18", "Cl81": "H82 1.28", "H82": "Cl81 1.28"}, "loewdin_charges_e": {"Cl73": -0.17, "Cl74": -0.23, "Cl81": -0.19, "H82": 0.25, "mean of all atoms": 0.04}, "gap_eV": {"r²SCAN+rVV10": 1.48, "HSE06-D3(BJ)": 1.89}, "dipole_e_Å": -1.09}, {"state": "the path's start", "is": "a minimum", "energy_eV": 0.11, "lengths_Å": {"Si49–Cl81": 3.64, "Si42–H82": 3.31, "Cl81–H82": 1.32, "Si49–Si42": 2.38}}, {"state": "the saddle", "is": "a saddle", "energy_eV": 1.46, "lengths_Å": {"Si49–Cl81": 2.86, "Si42–H82": 1.68, "Cl81–H82": 1.83, "Si49–Si42": 2.77}, "angles_deg": {"H82–Cl81–Si49": 35, "Si42–Si49–Cl81": 72, "Cl81–H82–Si42": 142, "Si49–Si42–H82": 36}, "imaginary_wavenumber_per_cm": 484, "stiff_vibrations_per_cm": [1382], "bonded_neighbours_Å": {"Si42": "H82 1.68, Si37 2.35, Si34 2.39, Si49 2.77, Ge50 2.40", "Si49": "H82 1.72, Cl73 2.03, Ge41 2.39, Ge52 2.45, Si42 2.77", "Cl81": "none", "H82": "Si42 1.68, Si49 1.72"}, "loewdin_charges_e": {"Si42": 0.15, "Si49": 0.57, "Cl81": -0.41, "H82": 0.05, "mean of all atoms": 0.04}, "gap_eV": {"r²SCAN+rVV10": 1.52, "HSE06-D3(BJ)": 1.93}, "dipole_e_Å": -0.94}, {"state": "the path's end", "is": "a minimum", "energy_eV": -0.1, "lengths_Å": {"Si49–Cl81": 2.05, "Si42–H82": 1.49, "Cl81–H82": 2.64, "Si49–Si42": 3.64}, "stiff_vibrations_per_cm": [2152], "bonded_neighbours_Å": {"Si42": "H82 1.49, Si37 2.34, Si34 2.34, Ge50 2.41", "Si49": "Cl81 2.05, Cl73 2.06, Ge52 2.46, Ge41 2.47", "Cl81": "Si49 2.05", "H82": "Si42 1.49"}, "loewdin_charges_e": {"Si42": 0.17, "Si49": 0.68, "Cl81": -0.17, "H82": -0.09, "mean of all atoms": 0.04}, "gap_eV": {"r²SCAN+rVV10": 1.63, "HSE06-D3(BJ)": 2.04}, "dipole_e_Å": -0.88}]}, "structures": {"about": "Positions in Å of the reacting groups and the atoms that hold them, with the vacuum along +z. The minima and saddles are r²SCAN+rVV10's. The slab is periodic in its plane, so two bonded atoms may be printed a cell apart.", "the path's start": "Si34 5.53 8.31 12.71; Si37 8.26 5.56 12.40; Ge41 4.23 4.11 13.91; Si42 6.95 6.83 13.96; Si49 6.08 4.97 15.17; Ge50 8.90 7.74 15.06; Ge52 7.83 3.26 15.07; Cl73 5.64 5.07 17.16; Cl81 5.39 8.26 16.57; H82 6.66 8.35 16.89", "the saddle": "Si34 5.51 8.32 12.65; Si37 8.29 5.49 12.36; Ge41 4.23 4.07 13.95; Si42 7.07 6.91 13.79; Si49 6.06 4.81 15.30; Ge50 8.86 7.80 15.10; Ge52 7.90 3.22 15.08; Cl73 5.90 4.90 17.33; Cl81 4.28 7.03 15.59; H82 5.90 6.49 14.92", "the path's end": "Si34 5.54 8.38 12.54; Si37 8.30 5.56 12.32; Ge41 4.21 4.01 14.13; Si42 7.00 6.95 13.69; Si49 5.82 4.36 15.96; Ge50 8.78 7.78 15.08; Ge52 7.87 3.22 15.21; Cl73 5.41 3.03 17.48; Cl81 5.81 6.16 16.94; H82 6.09 5.96 14.32"}, "run_times": ["search for the step's paths with the learned potential PET-MAD and D3(BJ) (82 atoms): 764 s on 16 vCPUs (Intel Xeon).", "starts for a second search with the learned potential PET-MAD and D3(BJ) (82 atoms): 233 s on 8 vCPUs (AMD EPYC).", "searches for saddles and their ends with a learned potential, and not DFT (82 atoms): 80 s on one shared H100.", "single points on a second search's paths with the learned potential PET-MAD and D3(BJ) (82 atoms): 70 s on 4 vCPUs (AMD EPYC).", "r²SCAN+rVV10 relaxation, with the learned potential PET-MAD choosing the steps, 6 runs (80 to 82 atoms): 54 to 270 s each on 16 vCPUs (AMD EPYC, AMD EPYC 9755, Intel Xeon, Intel Xeon 6975P-C).", "r²SCAN+rVV10 single point, with a search for lower electronic states, 9 runs (80 to 82 atoms): 76 to 224 s each on 16 vCPUs (AMD EPYC, Intel Xeon).", "r²SCAN+rVV10 relaxation of a molecule in the DFT code, with the learned potential PET-MAD choosing the steps (2 atoms): 11 s on 8 vCPUs (AMD EPYC).", "r²SCAN+rVV10 single point of a molecule in the DFT code, with a search for lower electronic states (2 atoms): 14 s on 8 vCPUs (AMD EPYC).", "r²SCAN+rVV10 search for saddles and their ends in the DFT code, with the learned potential PET-MAD choosing the steps (82 atoms): 1,735 s on 16 vCPUs (AMD EPYC 9755).", "search for the lowest product with the learned potential PET-MAD and D3(BJ) (82 atoms): 202 s on 16 vCPUs (AMD EPYC).", "first guesses at the step's saddles with the learned potential PET-MAD and D3(BJ) (82 atoms): 332 s on 16 vCPUs (AMD EPYC).", "relaxations with a learned potential, and not DFT (82 atoms): 16 s on one shared H100.", "checks of the proposed structures with the learned potential PET-MAD and D3(BJ) (82 atoms): 18 s on 8 vCPUs (AMD EPYC).", "rev-vdW-DF2 single point of a molecule in the DFT code, with a search for lower electronic states (2 atoms): 8 s on 8 vCPUs (AMD EPYC).", "RPBE single point of a molecule in the DFT code, with a search for lower electronic states (2 atoms): 5 s on 8 vCPUs (AMD EPYC).", "HSE06-D3(BJ) single point of a molecule in the DFT code, with a search for lower electronic states (2 atoms): 11 s on 8 vCPUs (AMD EPYC).", "ωB97M-V single point of a molecule in the DFT code, with a search for lower electronic states (2 atoms): 29 s on 8 vCPUs (AMD EPYC).", "rev-vdW-DF2 single point, with a search for lower electronic states (80 atoms): 73 s on 16 vCPUs (AMD EPYC).", "RPBE single point, with a search for lower electronic states (80 atoms): 45 s on 16 vCPUs (AMD EPYC).", "HSE06-D3(BJ) single point, with a search for lower electronic states (80 atoms): 18 s on one H200.", "ωB97M-V single point, with a search for lower electronic states (80 atoms): 41 s on one H200.", "rev-vdW-DF2 single points on 3 structures in the DFT code, with a search for lower electronic states (82 atoms): 374 s on 16 vCPUs (Intel Xeon).", "RPBE single points on 3 structures in the DFT code, with a search for lower electronic states (82 atoms): 266 s on 16 vCPUs (Intel Xeon).", "HSE06-D3(BJ) single points on 3 structures in the DFT code, with a search for lower electronic states (82 atoms): 1,451 s on 16 vCPUs (AMD EPYC).", "ωB97M-V single points on 3 structures in the DFT code, with a search for lower electronic states (82 atoms): 5,733 s on 16 vCPUs (Intel Xeon).", "r²SCAN+rVV10 force constants by finite differences in the DFT code, 4 runs (80 to 82 atoms): 444 to 969 s each on 16 vCPUs (AMD EPYC, Intel Xeon).", "r²SCAN+rVV10 force constants by finite differences in the DFT code (2 atoms): 21 s on 8 vCPUs (AMD EPYC)."]}